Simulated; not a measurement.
{"formula": "Pr3Si2S8I", "space_group": "C2/c", "property": "electric field gradients and quadrupole couplings", "method": {"name": "r²SCAN", "program": "our DFT code", "known_error": "In our tests on 74 crystals, 83 quadrupole couplings of various elements lay typically 10% from the measured ones, and within 25% four times in five, though small ones can be far off."}, "notes": ["The gradients are for atoms at rest. Vzz is the tensor's principal value of largest size. A coupling is the size of eQVzz/h, for the isotope's tabulated quadrupole moment Q (Stone, IAEA, INDC(NDS)-0833, 2021). A site's number counts its element's sites in the structure's order.", "Spin–orbit coupling is left out, which can move the gradients at and beside I. In our tests it moved some heavy elements' by next to nothing, and Bi's in Bi₂Se₃ by over half.", "Any hyperfine field from the 4f moments of Pr is left out.", "The remaining notes are on the crystal's structure and ground state.", "Pr is calculated as trivalent, with its 4f electrons held in the core, so their moment and levels are left out. Its PAW file is pslibrary's, regenerated with an added f projector that was set by agreement with VASP.", "The gap in r²SCAN is usually too narrow, but the 4f levels that are left out, above all Pr's and Tb's, can really lie inside a wide gap, and make the real one narrower still.", "The ground state's values with spin–orbit coupling are our DFT code's without it, plus the changes that VASP finds in r²SCAN, since our DFT code can't add it with our PAW files that hold 4f electrons in the core."], "caution": "Some of these results are doubtful; see the notes after them.", "values": {"sites": {"Pr1": {"Vzz_1e21_V_per_m2": null}, "Pr2": {"Vzz_1e21_V_per_m2": null}, "Si": {"Vzz_1e21_V_per_m2": -0.88, "asymmetry": 0.38}, "S1": {"Vzz_1e21_V_per_m2": 8.64, "asymmetry": 0.22, "isotope": "33S", "quadrupole_coupling_size_MHz": 14.5, "highest_NQR_line_MHz": 7.31}, "S2": {"Vzz_1e21_V_per_m2": 9.11, "asymmetry": 0.21, "isotope": "33S", "quadrupole_coupling_size_MHz": 15.3, "highest_NQR_line_MHz": 7.7}, "S3": {"Vzz_1e21_V_per_m2": 8.48, "asymmetry": 0.18, "isotope": "33S", "quadrupole_coupling_size_MHz": 14.2, "highest_NQR_line_MHz": 7.15}, "S4": {"Vzz_1e21_V_per_m2": 7.39, "asymmetry": 0.43, "isotope": "33S", "quadrupole_coupling_size_MHz": 12.4, "highest_NQR_line_MHz": 6.39}, "I": {"Vzz_1e21_V_per_m2": -22.3, "asymmetry": 0.31, "Vzz_axis": "at 90° to its shortest bond (to Pr)", "isotope": "127I", "quadrupole_coupling_size_MHz": 371, "highest_NQR_line_MHz": 109}}}, "structure": {"cell": {"a": 16.066, "b": 7.902, "c": 10.925, "beta": 97.8}, "sites": [["Pr", "4e", 0, 0.0963, 0.25], ["Pr", "8f", 0.1981, 0.3778, 0.6818], ["Si", "8f", 0.16, 0.0367, 0.0298], ["S", "8f", 0.0688, 0.1524, 0.5441], ["S", "8f", 0.1455, 0.2435, 0.1471], ["S", "8f", 0.1498, 0.0991, 0.8404], ["S", "8f", 0.2189, 0.4309, 0.4149], ["I", "4e", 0, 0.5129, 0.25]], "relaxed_in": "r²SCAN", "starting_structure": "a measured one from the Crystallography Open Database"}, "ground_state": {"method": "r²SCAN", "program": "our DFT code", "energy_above_hull_meV_per_atom": 0, "magnetic_order_without_4f_moments": "none"}, "notes_on_the_results": {"notes": ["In 10²¹ V/m², Vzz comes out as −11.3 (asymmetry 0.49) at Pr1 and −7.04 (asymmetry 0.84) at Pr2. That isn't given as a value, since the 4f electrons are frozen as a round shell, which leaves out their own gradient.", "By Löwdin's projections, I's p orbital along the axis of Vzz holds 1.91 electrons, and the two across it 1.73 each on average. These counts move charge from anions to cations, so they compare only between sites with like neighbours, and to about 0.03 electron. In our tests an imbalance of under 0.2 electron followed the gradient poorly.", "Where the asymmetry is near 1, Vzz's sign and axis say little."]}, "run_times": {"this_property": ["Our DFT code, r²SCAN single point with electric field gradients (28 atoms, 64 k-points): 15 s on 16 vCPUs (AMD EPYC).", "Our DFT code, r²SCAN single point (28 atoms, 64 k-points): 23 s on 16 vCPUs (AMD EPYC).", "Together these used 10 vCPU-minutes."]}}